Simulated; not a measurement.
{"formula": "Ca2RhIrSb2", "space_group": "Ibam", "property": "Mössbauer parameters", "of": {"nucleus": "121Sb"}, "method": {"name": "r²SCAN", "program": "dft", "known_error": "In our tests its isomer shifts missed 16 measured ones by 0.5 mm/s on average, and its quadrupole couplings missed 83 measured ones of various elements, three of them Sb's, by 10% in the median."}, "notes": ["The parameters are for atoms at rest. Velocities are for the γ ray of 37.13 keV. The coupling is eQVzz, for the ground level's tabulated quadrupole moment Q of −543 mb (Stone, IAEA, INDC(NDS)-0833, 2021).", "The hyperfine field rests on the calculated magnetic order, leaves out its orbital and dipolar parts, and isn't given as a value. At Sb in Pd₂MnSb it was 15% too large (Phys. Rev. C 13, OSTI 7362589).", "The isomer shift is against InSb, from the density at the nucleus by a straight line that is fitted to the measured shifts of 16 sites. In our tests that line put InSb itself at +0.47 mm/s, and not at zero. How well it ranks similar crystals hasn't been tested.", "Spin–orbit coupling is left out, which can move the gradients at and beside Ir and Sb. In our tests it moved some heavy elements' by next to nothing, and Bi's in Bi₂Se₃ by over half.", "The gradients are those of the magnetic state, whose order, uneven filling of the orbitals or slight distortion can give a site a gradient or an asymmetry that the structure's symmetry forbids."], "caution": "The crystal's structure or ground state is in some doubt; see the notes after the results.", "structure": {"cell": {"a": 6.144, "b": 14.361, "c": 6.172}, "sites": [["Ca", "8j", 0.247, 0.3444, 0], ["Rh", "4a", 0, 0, 0.25], ["Ir", "4b", 0.5, 0, 0.25], ["Sb", "8j", 0.2474, 0.1099, 0]], "relaxed_in": "r²SCAN", "starting_structure": "a calculated one from the Alexandria database"}, "values": {"sites": {"Sb": {"isomer_shift_mm_per_s": 1.82, "quadrupole_coupling_mm_per_s": 4.51, "Vzz_1e21_V_per_m2": -10.3, "asymmetry": 0.1, "contact_hyperfine_field_T": null}}}, "ground_state": {"method": "r²SCAN", "program": "dft", "energy_above_hull_meV_per_atom": 88, "magnetic_order": "antiferromagnetic", "kind_of_order_is_decided_in_this_method": false}, "notes_on_the_results": {"notes": ["At Sb the calculation gives a contact hyperfine field of size 0.6 to 0.8 T.", "By Löwdin's projections, Sb's valence shell holds 1.53 s and 3.70 p electrons, of which the p orbital along the axis of Vzz holds 1.32 electrons, and the two across it 1.19 each on average. These counts move charge from anions to cations, so they compare only between sites with like neighbours, and to about 0.03 electron. In our tests an imbalance of under 0.2 electron followed the gradient poorly. In a few test crystals an s electron was worth about −19 mm/s of shift, and a p electron +1.", "The remaining notes are on the crystal's structure and ground state.", "The magnetic order is undecided, since the lowest states are too close to rank with confidence. DFT often gives a metal weak moments that the real one lacks, so this one's may not be real."]}, "run_times": {"this_property": ["r²SCAN single point with electric field gradients, 2 runs (24 atoms, spin-polarised): 86 s (192 k-points) and 8.4 min (432 k-points) on 16 vCPUs.", "r²SCAN single point (24 atoms, 240 k-points, spin-polarised): 4.5 min on 16 vCPUs (Intel Xeon).", "Together these used 3.8 vCPU-hours."]}}